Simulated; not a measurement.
{"formula": "C26H32N6NiO8", "space_group": "P-1", "property": "band gap", "method": {"name": "HSE06, without phonons or spin–orbit coupling", "program": "dft", "known_error": "In our tests on 44 magnetic insulators of 3d metals, HSE06 missed the measured gap, mostly an edge of absorption, by 0.7 eV on average, and was usually too wide."}, "notes": ["The least direct gap is taken within one spin.", "Excitations within a partly filled d shell can absorb light far below this gap.", "Coordinates of k are in the reciprocal axes of the conventional cell.", "The remaining notes are on the crystal's structure and ground state.", "r²SCAN+rVV10 can choose the wrong magnetic order, or give one to a crystal that really has none."], "caution": "The crystal's structure or ground state is in some doubt; see the notes after the results.", "values": {"band_gap_eV": 3.5, "gap_type": "between opposite spins", "valence_top_at": "zone-boundary point k = (0, 0.5, −0.5)", "conduction_bottom_at": "zone-boundary point k = (−0.5, 0.5, 0.5)", "least_direct_gap_eV": 3.6, "least_direct_gap_at": "zone-boundary point k = (0.5, 0, 0)"}, "structure": {"cell": {"a": 5.681, "b": 9.339, "c": 13.07, "alpha": 106.58, "beta": 97.36, "gamma": 105.66}, "sites": [["N", "2i", 0.1075, 0.8105, 0.0221], ["N", "2i", 0.133, 0.2914, 0.3225], ["N", "2i", 0.2701, 0.036, 0.8213], ["H", "2i", 0.0499, 0.7456, 0.6738], ["H", "2i", 0.0438, 0.8022, 0.0904], ["H", "2i", 0.0014, 0.1214, 0.45], ["H", "2i", 0.0423, 0.7971, 0.3624], ["H", "2i", 0.0859, 0.6107, 0.4756], ["H", "2i", 0.1796, 0.4032, 0.3201], ["H", "2i", 0.1977, 0.192, 0.2036], ["H", "2i", 0.2507, 0.452, 0.7364], ["H", "2i", 0.2982, 0.8564, 0.0422], ["H", "2i", 0.3054, 0.8743, 0.3136], ["H", "2i", 0.29, 0.0923, 0.5971], ["H", "2i", 0.3382, 0.4139, 0.0343], ["H", "2i", 0.3844, 0.7065, 0.8881], ["H", "2i", 0.3782, 0.0933, 0.1708], ["H", "2i", 0.3725, 0.578, 0.6202], ["H", "2i", 0.4738, 0.666, 0.1885], ["Ni", "1a", 0, 0, 0], ["C", "2i", 0.0309, 0.6628, 0.9362], ["C", "2i", 0.1195, 0.4821, 0.7855], ["C", "2i", 0.1218, 0.6245, 0.2384], ["C", "2i", 0.196, 0.625, 0.8713], ["C", "2i", 0.2072, 0.7741, 0.3362], ["C", "2i", 0.21, 0.4432, 0.0853], ["C", "2i", 0.2018, 0.1798, 0.4666], ["C", "2i", 0.2847, 0.5848, 0.1718], ["C", "2i", 0.2866, 0.6697, 0.4916], ["C", "2i", 0.2952, 0.2743, 0.4061], ["C", "2i", 0.3788, 0.7615, 0.4288], ["C", "2i", 0.3635, 0.1632, 0.5484], ["C", "2i", 0.4464, 0.6518, 0.5733], ["O", "2i", 0.1202, 0.0942, 0.7864], ["O", "2i", 0.2609, 0.1384, 0.1402], ["O", "2i", 0.298, 0.0341, 0.9197], ["O", "2i", 0.4018, 0.9783, 0.7625]], "relaxed_in": "r²SCAN+rVV10", "starting_structure": "a measured one from the Crystallography Open Database"}, "ground_state": {"method": "r²SCAN+rVV10", "program": "dft", "energy_above_hull_meV_per_atom": 246, "band_gap_eV": 2.17, "magnetic_order": "ferromagnetic", "kind_of_order_is_decided_in_this_method": false}, "notes_on_the_results": {"notes": ["The valence top is in the majority spin, and the conduction bottom in the other.", "The remaining notes are on the crystal's structure and ground state.", "Its volume ends 6% smaller than in the measured structure from which it began. The calculation leaves out thermal and zero-point expansion.", "The magnetic order is undecided, since the lowest states are too close to rank with confidence.", "The gap depends on the order: in r²SCAN+rVV10 and on the same k-points, another state, with opposed spins and no net moment, has a gap that is 0.11 eV wider."]}, "run_times": {"this_property": ["HSE06 single point with band energies (73 atoms, 18 k-points, bands at 7 k-points, spin-polarised): 2.8 min on 32 vCPUs (Intel Xeon)."]}}